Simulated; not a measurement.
{"formula": "ZnPdGaO4", "space_group": "C2/m", "property": "surface energy and work function", "of": {"face": "(1 1 -1)", "terminations": ["2 O, with PdGa at 0.10 Å beneath it as cut", "Zn, with PdGaO4 at 1.10 Å beneath it as cut"]}, "method": {"name": "r²SCAN on a slab", "program": "dft", "known_error": "In our r²SCAN tests on four faces of Fe and Ni, work functions were 0.25 to 1.0 eV too low, and Fe's mean surface energy matched measurement; other magnets' are untested."}, "notes": ["The slab was started in the crystal's magnetic order, and no other was tried at the face.", "The surface stress is rough: in our test on one face of a metal, it went from 0.8 to 1.9 N/m with the mesh and the thickness.", "The moments are sizes, for each element's outermost atoms, however deep those lie. Each is within a sphere whose radius is about 0.4 of its atom's shortest bond, so a change in that bond at the face changes the value by that alone.", "The slab's two sides differ, so its energy and stress are their means, and any pair of numbers is in the order of the terminations.", "The slab is bare and stoichiometric. A learned potential (PET-OMat) chose its cut and starting positions, from which r²SCAN relaxed it, with its middle held. A reconstruction may have been missed, and no other thickness was tried.", "The remaining notes are on the crystal's structure and ground state.", "Without a U, r²SCAN can turn an insulating oxide or halide with moments into a metal.", "r²SCAN can give a metal moments that are too large, or that the real one lacks, and can choose the wrong order."], "structure": {"cell": {"a": 10.256, "b": 6.074, "c": 6.03, "beta": 125.04}, "sites": [["Zn", "4i", 0.3789, 0, 0.6223], ["Pd", "4e", 0.25, 0.25, 0], ["Ga", "2a", 0, 0, 0], ["Ga", "2c", 0, 0, 0.5], ["O", "4i", 0.2276, 0, 0.7138], ["O", "4i", 0.236, 0, 0.2144], ["O", "8j", 0.0091, 0.2236, 0.7611]], "relaxed_in": "r²SCAN", "starting_structure": "a calculated one from the Alexandria database", "slab": {"atoms": 84, "thickness_A": 12.8, "surface_cell": {"a": 6.03, "b": 11.92, "gamma": 91.1}}}, "values": {"mean_surface_energy_J_per_m2": 0.92, "work_function_eV": [5.89, 5.1], "mean_tensile_surface_stress_averaged_over_directions_N_per_m": 2.6, "outer_atoms_move_out_from_slab_middle_A": [{"O": -0.09}, {"Zn": -0.79}], "moment_within_spheres_of_topmost_atoms_μB": [{"Pd": 0.51}, {"Pd": 0.31}], "their_moment_within_spheres_in_the_crystal_μB": [{"Pd": 0.54}, {"Pd": 0.54}]}, "ground_state": {"method": "r²SCAN", "program": "dft", "energy_above_hull_meV_per_atom": 84, "magnetic_order": "antiferromagnetic"}, "notes_on_the_results": {"notes": ["The slab has a gap of 0.16 eV, at whose middle the Fermi level is taken.", "The cut breaks 5.6 Ga–O (2.02 to 2.04 Å), 5.6 Pd–O (2.05 to 2.21 Å) and 5.6 Zn–O (2.00 to 2.01 Å) bonds per nm², for the two new faces together.", "Another cut of this face gives 0.9 J/m², as the mean of its two sides.", "The remaining notes are on the crystal's structure and ground state.", "The crystal's relaxation began in space group Imma with 14 atoms in the primitive cell, and didn't keep that symmetry."]}, "run_times": {"this_property": ["The learned potential PET-OMat, first guess at the structure, which DFT may not use (28 atoms): 12 s on 4 vCPUs (AMD EPYC).", "The learned potential PET-OMat, screening and relaxations of candidate slabs, 4 runs: from 2.7 min (at most 96 atoms, 1 face) to 8.2 min (at most 146 atoms, 6 faces) on 16 vCPUs, summing to 19 min.", "r²SCAN relaxation in a fixed cell, 6 runs (84 atoms, 24 k-points, spin-polarised, cell with vacuum): from 12 min (7 steps) to 17 min (9 steps) on 16 vCPUs (Intel Xeon), summing to 90 min.", "r²SCAN single point, 9 runs (spin-polarised): from 3.0 min (28 atoms, 756 k-points) to 16 min (84 atoms, 54 k-points, cell with vacuum) on 16 vCPUs, summing to 92 min.", "r²SCAN single point with band energies, 3 runs (84 atoms, bands at 17 k-points, spin-polarised, cell with vacuum): from 17 min (54 k-points) to 24 min (45 k-points) on 16 vCPUs (Intel Xeon), summing to 61 min.", "Together these used 70 vCPU-hours.", "These runs were for 6 cuts of its faces together."]}}